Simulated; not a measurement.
{"formula": "Sc6Au2CO", "space_group": "Fm-3m", "property": "Mössbauer parameters", "of": {"nucleus": "197Au"}, "method": {"name": "r²SCAN", "program": "dft", "known_error": "In our tests on ten salts, and no alloy, its splittings missed the measured ones by 0.4 mm/s on average, and by as much where they were small."}, "notes": ["The parameters are for atoms at rest. They are calculated with harder PAW data than usual. Velocities are for the γ ray of 77.3 keV.", "The hyperfine field rests on the calculated magnetic order, leaves out its orbital and dipolar parts, which can be as large, and isn't given as a value. It has hardly been tested at this nucleus, and may be several times off.", "The line was fitted to shifts from −1.47 to +2.45 mm/s, so one outside that range may be further off.", "The values leave out spin–orbit coupling."], "caution": "The crystal's structure or ground state is in some doubt; see the notes after the results.", "structure": {"cell": {"a": 8.828}, "sites": [["Sc", "24e", 0.2481, 0, 0], ["Au", "8c", 0.25, 0.25, 0.25], ["C", "4a", 0, 0, 0], ["O", "4b", 0.5, 0.5, 0.5]], "relaxed_in": "r²SCAN", "starting_structure": "a calculated one from the Alexandria database"}, "values": {"sites": {"Au": {"isomer_shift_mm_per_s": null, "quadrupole_splitting_mm_per_s": 0, "contact_hyperfine_field_T": null}}}, "ground_state": {"method": "r²SCAN", "program": "dft", "energy_above_hull_meV_per_atom": 40, "magnetic_order": "ferromagnetic", "kind_of_order_is_decided_in_this_method": false}, "notes_on_the_results": {"notes": ["At Au the isomer shift comes out as +4.54 mm/s.", "At Au the calculation gives a contact hyperfine field of −39.1 T, counted as positive along the crystal's net spin moment.", "By Löwdin's projections, Au's d orbitals hold 9.56 electrons. These counts move charge from anions to cations, so they compare only between sites with like neighbours, and to about 0.03 electron.", "The isomer shift is against a source in Pt, from the density at the nucleus by a straight line that is fitted to the measured shifts of 12 sites. It misses those by nearly a fifth of their range, so the shift isn't given as a value.", "The remaining notes are on the crystal's structure and ground state.", "The magnetic order is undecided, since a rougher run with opposed spins, which are slight within the atomic spheres, ended near or below parallel spins and wasn't followed up. DFT often gives a metal weak moments that the real one lacks, so this one's may not be real."]}, "run_times": {"this_property": ["r²SCAN single point with electric field gradients (10 atoms, 13×13×13 k-mesh, spin-polarised, 800 eV cutoff): 38 s on 16 vCPUs (AMD EPYC).", "r²SCAN single point with electric field gradients (10 atoms, 10×10×10 k-mesh, spin-polarised, 800 eV cutoff): 88 s on 4 vCPUs (AMD EPYC).", "r²SCAN single point (10 atoms, 8×8×8 k-mesh, spin-polarised): 36 s on 4 vCPUs (AMD EPYC).", "Together these used 18 vCPU-minutes."]}}